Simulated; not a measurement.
{"formula": "Pa2N3Cl", "space_group": "C2/m", "property": "band gap", "method": {"name": "HSE06, without phonons or spin–orbit coupling, but for the values that name the coupling", "program": "dft", "known_error": "In our three tests on gaps that end in an empty f level, HSE06 without spin–orbit coupling lay 0 to 1.1 eV above the measured optical gap."}, "notes": ["HSE06's band edges were sought on its k-mesh, at points where the ground state's bands lie at or near their edges, and where its own levels pointed to a narrower gap. So a place that symmetry doesn't fix is usually taken from those bands, and is only rough.", "The change that spin–orbit coupling makes to the gap is from HSE06 made self-consistent with it.", "Coordinates of k are in the reciprocal axes of the conventional cell.", "The remaining notes are on the crystal's structure and ground state.", "Few compounds of Pa have been made, so a missing competing phase is likelier than usual."], "caution": "The crystal's structure or ground state is in some doubt; see the notes after the results.", "values": {"band_gap_eV": 3.17, "gap_type": "indirect", "valence_top_at": "near k = (0.81, 0, 0.31)", "conduction_bottom_at": "near k = (0.11, 0, 0.11)", "least_direct_gap_eV": 3.23, "least_direct_gap_at": "zone-boundary point k = (0, 0, 0.5)", "band_gap_with_spin_orbit_eV": 3.11, "least_direct_gap_with_spin_orbit_eV": 3.17}, "structure": {"cell": {"a": 16.311, "b": 3.851, "c": 6.604, "beta": 92.27}, "sites": [["Pa", "4i", 0.159, 0, 0.4258], ["Pa", "4i", 0.3393, 0, 0.114], ["N", "4i", 0.12, 0, 0.7372], ["N", "4i", 0.2014, 0, 0.1042], ["N", "4i", 0.3009, 0, 0.4491], ["Cl", "4i", 0.4542, 0, 0.7671]], "relaxed_in": "r²SCAN+rVV10", "starting_structure": "a guess, made by putting other elements into another crystal's structure, and relaxing or resizing it with learned potentials"}, "ground_state": {"method": "r²SCAN+rVV10", "program": "dft", "energy_above_hull_meV_per_atom": 0, "band_gap_eV": 2.22, "band_gap_with_spin_orbit_eV": 2.13, "magnetic_order": "none"}, "notes_on_the_results": {"notes": ["The remaining notes are on the crystal's structure and ground state.", "The crystal's strongest bonds, judged by their lengths, formed layers before its relaxation, and now form a three-dimensional network."]}, "run_times": {"this_property": ["HSE06 single point with band energies, 2 runs (12 atoms): 42 s (25 k-points, bands at 5 k-points) and 73 s (48 k-points, bands at 6 k-points) on 16 vCPUs (AMD EPYC).", "HSE06+SOC single point with band energies (12 atoms, 25 k-points, bands at 5 k-points): 6.3 min on 16 vCPUs (Intel Xeon).", "Together these used 2.2 vCPU-hours."]}}